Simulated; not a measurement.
{"formula": "Sc3ZrZn8", "space_group": "P3m1", "property": "relaxed structure and formation energy", "method": {"name": "r²SCAN", "program": "dft", "known_error": "On alloys and other crystals with few anions or none in our tests, it missed measured formation enthalpies by 0.05 eV per atom and volumes by 1.5% on average. Its competing phases and elements may have used any of our builds. Put on one zero, their energies agreed within 0.13 meV per atom in nine of ten, but about one magnetic run in fifty ended in another state."}, "notes": ["A learned potential took the relaxation's first steps, and DFT finished it. No distortion of lower symmetry was looked for, except any that an order of spins or orbitals brings, so the crystal may be unstable against one.", "The hull is built from a list of measured and predicted phases of these elements, in the same method. Most of those were relaxed by a learned potential and then loosely by DFT, which in a few left the potential's cell as it was.", "In our tests the cohesive energies of 22 transition metals missed by 0.4 eV per atom on average, and a compound carries its elements' errors in proportion.", "The states at the Fermi level are averaged over about 0.1 eV.", "A label such as Sc1 counts that element's sites, in the structure's order.", "The formation energy is relative to hcp Sc (ferromagnetic in r²SCAN, unlike the real metal; the moments lower that metal by about 40 meV per Sc atom), ω-Zr (lower in r²SCAN than its usual form) and hcp Zn.", "Our list of phases has no other structure of this formula, so none was compared.", "r²SCAN can give a metal moments that are too large, or that the real one lacks, and can choose the wrong order."], "structure": {"cell": {"a": 5.224, "c": 8.41}, "sites": [["Sc", "1a", 0, 0, 0], ["Sc", "1a", 0, 0, 0.3782], ["Sc", "1b", "1/3", "2/3", 0.5087], ["Zr", "1b", "1/3", "2/3", 0.8756], ["Zn", "1c", "2/3", "1/3", 0.4385], ["Zn", "1c", "2/3", "1/3", 0.9385], ["Zn", "3d", 0.4956, 0.5044, 0.1893], ["Zn", "3d", 0.8371, 0.1629, 0.6902]], "relaxed_in": "r²SCAN", "before_relaxation": {"source": "a calculated one from the Alexandria database", "space_group": "P3m1", "cell": {"a": 5.278, "c": 8.448}, "sites": [["Sc", "1a", 0, 0, 0], ["Sc", "1a", 0, 0, 0.3778], ["Sc", "1b", "1/3", "2/3", 0.5097], ["Zr", "1b", "1/3", "2/3", 0.8792], ["Zn", "1c", "2/3", "1/3", 0.4394], ["Zn", "1c", "2/3", "1/3", 0.9403], ["Zn", "3d", 0.4953, 0.5047, 0.1911], ["Zn", "3d", 0.8374, 0.1626, 0.6915]]}}, "values": {"formation_energy_eV_per_atom": -0.373, "energy_above_hull_meV_per_atom": 26, "cohesive_energy_eV_per_atom": 2.84, "band_gap_eV": 0.0, "states_at_fermi_level_per_eV_per_atom": 0.57, "unenhanced_sommerfeld_coefficient_mJ_per_K2_per_mol_of_atoms": 1.33, "density_g_per_cm3": 6.26, "volume_Å3_per_atom": 16.56, "magnetic_order": "ferromagnetic", "kind_of_order_is_decided_in_this_method": true, "net_moment_μB_per_formula_unit": 2.28, "dimensions_of_bonding": 3, "is_polar": true, "nearest_neighbours_Å": {"Zn–Zn": 2.54, "Sc–Zn": 2.99, "Zr–Zn": 3.02}, "neighbours": {"Sc1": "12 Zn (3 at 2.99 and 9 at 3.06 Å), 1 Sc at 3.18 Å and 3 Zr at 3.19 Å", "Sc2": "12 Zn (3 at 3.01 and 9 at 3.06 Å) and 4 Sc (1 at 3.18 and 3 at 3.21 Å)", "Sc3": "12 Zn (6 at 3.03, 3 at 3.06 and 3 at 3.07 Å), 1 Zr at 3.09 Å and 3 Sc at 3.21 Å", "Zr": "12 Zn (3 at 3.02, 6 at 3.04 and 3 at 3.06 Å) and 4 Sc (1 at 3.09 and 3 at 3.19 Å)", "Zn1": "6 Zn (3 at 2.61 and 3 at 2.62 Å) and 6 Sc (3 at 3.06 and 3 at 3.07 Å) [icosahedron]", "Zn2": "6 Zn (3 at 2.60 and 3 at 2.62 Å), 3 Sc at 3.06 Å and 3 Zr at 3.06 Å [icosahedron]", "Zn3": "6 Zn at 2.54 to 2.68 Å, 1 Zr at 3.02 Å and 5 Sc at 3.06 Å [icosahedron]", "Zn4": "6 Zn at 2.55 to 2.67 Å, 4 Sc (1 at 2.99, 1 at 3.01 and 2 at 3.03 Å) and 2 Zr at 3.04 Å [icosahedron]"}, "lowest_mixture_of_other_formulas": [{"formula": "ScZn2", "space_group": "P6/mmm", "share_of_atoms": 0.75, "formation_energy_eV_per_atom": -0.407, "structure_is_by_analogy": true}, {"formula": "ZrZn2", "space_group": "Fd-3m", "share_of_atoms": 0.25, "formation_energy_eV_per_atom": -0.374, "structure_is_from": "the Materials Project"}], "energy_above_that_mixture_meV_per_atom": 26}, "run_times": {"relaxation_and_ground_state": ["The learned potential PET-MAD, first guess at the structure, which DFT may not use (12 atoms): 11 s on 4 vCPUs (AMD EPYC).", "r²SCAN single point, 2 runs (12 atoms): 17 s (288 k-points, light settings) and 19 s (75 k-points, spin-polarised) on 4 vCPUs (AMD EPYC).", "r²SCAN single point, 19 runs (spin-polarised): from 11 s (12 atoms, 288 k-points, light settings) to 2.2 min (48 atoms, 72 k-points, light settings) on 16 vCPUs (AMD EPYC), summing to 12 min.", "r²SCAN relaxation (12 atoms, 240 k-points, spin-polarised, 5 steps): 23 s on 16 vCPUs (AMD EPYC).", "r²SCAN single point with band energies (12 atoms, 450 k-points, bands at 173 k-points, spin-polarised): 44 s on 16 vCPUs (AMD EPYC).", "Together these used 3.6 vCPU-hours."]}}